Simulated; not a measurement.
{"material": "amorphous SiO₂/largely crystalline HfO₂ with an oxide layer of 75% Sm and 25% Rb", "family": "dipole layers between amorphous silica and largely crystalline hafnia", "design": {"dopant": "Rb", "codopant": "Sm", "share": 75}, "added_cations_1e14_per_cm2": {"Rb": 1.81, "Sm": 5.44}, "method": "Learned potentials made this structure. NEP89 quenched the two films, and PET-MAD relaxed them, and then, with every mass set to 25 u, melted the middle of the stack at 5000 K, held it at 3200 K for 4.5 ps, cooled it to 1400 K in 9 ps and then to 100 K, and relaxed it. r²SCAN in our DFT code at 500 eV (PAW, Γ point, dipole correction) then relaxed it for up to 12 steps, towards 0.12 eV/Å. Atoms tagged 0 stayed where the potentials put them, and those tagged 2 moved as one body. The undoped stacks' and crystalline oxides' values were calculated beforehand in our DFT code, with the same PAW files. A threshold shift is the vacuum step of a blank, which is the same stack with a layer of HfO₂, less this stack's. The learned potential is poor for open 4f shells, so it melted Y in place of Sm, and only the DFT relaxation tells the two apart. There Sm is trivalent, with its 4f electrons held in the core, so their levels are left out of the gap.", "check_against_measurements": "This method missed its check: for six elements, differences between mean shifts were 0.32 V off, where 0.25 was allowed and predicting no change gives 0.44. That supports a large change's direction, and not its size. The other quantities are unchecked. No measured shift was compared for Rb. No measured shift was compared for Sm.", "limits": "There is no silicon channel, gate metal or fixed charge, and the layer was put at the interface by hand. The potentials have no explicit long-range electrostatics. PET-MAD's energies favour large dipoles more than r²SCAN's do, so it probably exaggerates differences between layers. The slab's free faces can set its gap. The melt's height is fixed by an assumed volume for each oxide, which the added thickness mostly repeats.", "note": "This is one small glass. Its step scatters from glass to glass by 0.6 to 1.2 V, depending on the layer, so only the mean of many is a prediction. A state's shares are as our DFT code divides it among the atoms, and another division would give other shares.", "caution": "Some of these results are doubtful; see the notes after them.", "zero_of_the_shifts": "The blank only adds HfO₂ to HfO₂, which should shift nothing, yet its vacuum step lies 0.26 ± 0.05 V from that of the stack with no layer, for an unknown cause. So the zero of these shifts is unsure by about that much, and those from the blank were mostly more negative than the measured ones.", "threshold_shift_of_all_cells_V": {"mean": -0.799, "standard_error": 0.088, "cells": 126, "mean_from_the_stack_with_no_layer": -0.53}, "left_out_of_the_mean_because": "the gap was under 0.2 eV", "r2SCAN": {"vacuum_step_hafnia_less_silica_eV": -3.083, "slab_gap_eV": 0.069, "highest_filled_state_shares": {"O": 0.95, "Si": 0.05, "Hf": 0.0, "Rb": 0.0, "Sm": 0.0}, "lowest_empty_state_shares": {"O": 0.4, "Si": 0.0, "Hf": 0.6, "Rb": 0.0, "Sm": 0.0}, "threshold_shift_V": 1.787, "largest_force_left_eV_per_angstrom": 0.101, "dopants": {"Rb": {"effective_coordination_number": 7.84, "oxygen_bond_angstrom": 3.105, "share_of_its_oxygens_on_Si": 0.75, "share_of_its_oxygens_on_Hf": 0.38}, "Sm": {"effective_coordination_number": 5.43, "oxygen_bond_angstrom": 2.346, "share_of_its_oxygens_on_Si": 0.43, "share_of_its_oxygens_on_Hf": 0.7}}, "Si_O_Si_bridges": 43, "oxygens_on_one_Si": 11, "O_O_bonds": 0}, "structure_from_the_learned_potentials": {"cell_angstrom": [10.5, 10.5, 29.0], "elements": "O O Si O O O O Si O O O Si O O O Si O Si Si O O O O O O O Si O Si Si O O O Si O O Si O Si O Si O O O O Si O O Si O Si O O O O Si O O Si O O Si Si O O Si Si O Si Si O O O O Hf O O O O O O O O O Hf Hf O Hf Hf O O Hf O Hf O O O Hf O Hf Hf O O O O O O Hf Hf O O O Hf Hf O O Hf O Hf O O Hf O O O Hf O O O O Hf Hf O Hf O O O Hf O O O O Hf Hf Rb O Sm Sm O O O Sm Sm O O Sm O O Rb Sm O O", "tags": "100010011000011001001011001001101010111110011001111100111000010011110011221211122212221211122112112121212221221112121211222212211112221121112121111111111111111111", "positions_angstrom": [[6.395, 9.576, 9.57], [10.329, 9.98, 5.316], [3.38, 1.358, 6.019], [6.757, 5.049, 8.213], [0.98, 9.359, 9.682], [6.169, 8.656, 5.516], [4.841, 9.188, 7.698], [2.268, 9.076, 10.604], [4.606, 6.852, 12.258], [3.032, 5.545, 5.091], [8.821, 7.913, 5.392], [7.364, 7.682, 6.06], [7.902, 3.769, 6.244], [7.329, 7.355, 10.399], [2.619, 1.465, 13.556], [0.332, 0.782, 6.135], [10.494, 8.426, 7.425], [3.84, 2.276, 9.051], [10.331, 9.633, 8.514], [9.469, 2.91, 8.24], [8.486, 3.012, 12.25], [4.723, 3.605, 8.84], [5.453, 5.728, 10.334], [4.597, 0.946, 9.757], [10.488, 4.592, 6.536], [1.016, 7.548, 5.126], [1.732, 4.095, 10.477], [3.54, 8.05, 5.754], [9.413, 3.357, 6.68], [3.008, 6.508, 12.197], [5.801, 2.92, 12.945], [0.295, 0.471, 7.738], [2.614, 2.744, 10.057], [10.304, 8.426, 5.794], [2.644, 5.126, 11.354], [1.853, 0.997, 5.699], [7.29, 9.097, 13.266], [6.838, 7.606, 12.844], [1.513, 0.533, 12.799], [0.407, 0.929, 15.611], [10.073, 2.797, 12.468], [9.912, 2.078, 5.812], [6.963, 6.157, 5.756], [6.691, 3.421, 10.453], [1.136, 4.775, 9.127], [3.625, 4.202, 5.857], [1.872, 6.428, 7.257], [2.449, 10.37, 11.622], [7.519, 8.445, 9.195], [3.72, 9.02, 9.916], [5.938, 4.481, 9.469], [8.9, 9.27, 12.976], [3.558, 1.579, 7.626], [3.666, 2.724, 5.168], [0.473, 3.743, 11.49], [4.873, 9.868, 9.17], [2.119, 7.682, 11.408], [4.324, 0.111, 5.552], [2.386, 6.914, 5.773], [5.187, 4.408, 6.225], [7.48, 7.823, 7.659], [6.2, 6.593, 11.59], [4.714, 9.126, 6.097], [2.556, 3.998, 7.081], [7.334, 9.299, 14.936], [6.981, 3.643, 12.036], [9.869, 2.169, 15.376], [0.168, 1.28, 12.256], [6.7, 4.818, 6.602], [1.29, 4.928, 7.493], [6.994, 5.254, 12.31], [8.916, 9.334, 9.263], [6.442, 5.812, 23.844], [1.192, 8.566, 22.084], [2.929, 3.768, 17.998], [1.184, 5.838, 21.893], [6.309, 10.183, 12.61], [9.686, 1.814, 19.462], [9.993, 4.663, 20.258], [4.696, 8.568, 22.072], [4.695, 0.593, 21.887], [6.443, 0.562, 23.84], [10.254, 8.334, 15.869], [2.94, 5.813, 23.838], [9.945, 9.686, 22.381], [8.191, 1.849, 23.477], [2.926, 4.786, 20.117], [8.191, 7.098, 23.474], [1.081, 0.719, 19.695], [1.491, 2.486, 18.901], [9.933, 7.111, 19.767], [4.692, 1.851, 23.471], [4.691, 3.316, 22.082], [4.843, 0.784, 19.72], [6.361, 4.675, 20.259], [9.942, 8.251, 23.909], [8.153, 4.409, 18.415], [8.229, 0.529, 19.785], [6.44, 8.253, 23.896], [4.642, 6.124, 19.808], [4.692, 7.103, 23.466], [8.556, 1.185, 15.131], [6.44, 3.003, 23.905], [6.066, 2.808, 16.563], [1.188, 3.314, 22.081], [9.939, 5.809, 23.844], [8.198, 8.563, 22.084], [9.704, 9.817, 14.719], [9.938, 4.433, 22.374], [9.939, 3.001, 23.902], [4.758, 7.574, 18.216], [1.12, 4.894, 18.103], [8.185, 6.002, 19.745], [2.939, 4.434, 22.374], [9.964, 9.887, 20.165], [2.946, 8.252, 23.895], [2.983, 8.711, 18.353], [9.946, 0.56, 23.853], [10.123, 3.548, 18.527], [1.429, 7.414, 18.023], [2.94, 3.002, 23.901], [2.945, 9.685, 22.37], [8.198, 0.587, 21.896], [4.693, 5.838, 21.889], [6.456, 7.19, 20.135], [1.19, 1.849, 23.473], [2.947, 0.561, 23.838], [5.019, 10.174, 18.023], [9.764, 3.128, 16.628], [6.451, 9.877, 20.259], [6.252, 3.539, 18.475], [6.442, 4.434, 22.376], [8.189, 3.31, 22.081], [1.189, 7.1, 23.473], [6.724, 1.82, 19.448], [7.957, 7.323, 18.085], [8.19, 5.837, 21.892], [1.25, 6.158, 19.754], [4.332, 2.518, 19.023], [3.012, 10.251, 20.055], [1.188, 0.591, 21.892], [1.349, 10.099, 18.078], [6.449, 9.686, 22.371], [6.462, 8.541, 18.65], [5.475, 6.93, 15.213], [4.783, 0.892, 14.859], [9.922, 8.531, 18.067], [4.742, 0.993, 12.548], [2.433, 6.474, 13.711], [3.14, 4.886, 16.163], [1.091, 9.824, 13.801], [1.9, 6.745, 15.794], [2.553, 0.324, 15.682], [7.958, 10.025, 18.024], [3.002, 8.647, 16.282], [6.574, 0.618, 16.079], [10.281, 3.078, 14.071], [4.77, 4.892, 18.19], [9.784, 6.813, 11.753], [4.372, 3.149, 15.183], [2.95, 7.381, 20.003], [3.04, 2.262, 16.599]]}, "structure_after_r2SCAN": {"cell_angstrom": [10.5, 10.5, 29.0], "elements": "O O Si O O O O Si O O O Si O O O Si O Si Si O O O O O O O Si O Si Si O O O Si O O Si O Si O Si O O O O Si O O Si O Si O O O O Si O O Si O O Si Si O O Si Si O Si Si O O O O Hf O O O O O O O O O Hf Hf O Hf Hf O O Hf O Hf O O O Hf O Hf Hf O O O O O O Hf Hf O O O Hf Hf O O Hf O Hf O O Hf O O O Hf O O O O Hf Hf O Hf O O O Hf O O O O Hf Hf Rb O Sm Sm O O O Sm Sm O O Sm O O Rb Sm O O", "tags": "100010011000011001001011001001101010111110011001111100111000010011110011221211122212221211122112112121212221221112121211222212211112221121112121111111111111111111", "positions_angstrom": [[6.437, 9.638, 9.535], [10.329, 9.98, 5.316], [3.38, 1.358, 6.019], [6.757, 5.049, 8.213], [1.007, 9.323, 9.652], [6.169, 8.656, 5.516], [4.841, 9.188, 7.698], [2.321, 9.086, 10.533], [4.7, 6.932, 12.173], [3.032, 5.545, 5.091], [8.821, 7.913, 5.392], [7.364, 7.682, 6.06], [7.902, 3.769, 6.244], [7.301, 7.378, 10.343], [2.718, 1.634, 13.332], [0.332, 0.782, 6.135], [10.494, 8.426, 7.425], [3.843, 2.285, 9.023], [10.331, 9.633, 8.514], [9.469, 2.91, 8.24], [8.589, 3.05, 12.171], [4.723, 3.605, 8.84], [5.491, 5.677, 10.339], [4.637, 0.963, 9.718], [10.488, 4.592, 6.536], [1.016, 7.548, 5.126], [1.816, 4.125, 10.417], [3.54, 8.05, 5.754], [9.413, 3.357, 6.68], [3.124, 6.522, 12.063], [5.923, 2.935, 12.85], [0.295, 0.471, 7.738], [2.63, 2.732, 10.04], [10.304, 8.426, 5.794], [2.805, 5.134, 11.231], [1.853, 0.997, 5.699], [7.485, 9.053, 13.13], [6.947, 7.583, 12.796], [1.629, 0.657, 12.619], [0.468, 0.957, 15.501], [10.174, 2.858, 12.354], [9.912, 2.078, 5.812], [6.963, 6.157, 5.756], [6.74, 3.374, 10.393], [1.177, 4.841, 9.128], [3.625, 4.202, 5.857], [1.872, 6.428, 7.257], [2.525, 10.436, 11.462], [7.526, 8.474, 9.163], [3.797, 9.02, 9.901], [5.962, 4.449, 9.446], [9.078, 9.206, 12.756], [3.558, 1.579, 7.626], [3.666, 2.724, 5.168], [0.575, 3.845, 11.45], [4.915, 9.887, 9.134], [2.197, 7.698, 11.345], [4.324, 0.111, 5.552], [2.386, 6.914, 5.773], [5.187, 4.408, 6.225], [7.48, 7.823, 7.659], [6.278, 6.596, 11.529], [4.714, 9.126, 6.097], [2.556, 3.998, 7.081], [7.608, 9.294, 14.792], [7.093, 3.662, 11.945], [9.969, 2.2, 15.188], [0.243, 1.34, 12.111], [6.7, 4.818, 6.602], [1.29, 4.928, 7.493], [7.092, 5.261, 12.232], [8.941, 9.304, 9.286], [6.713, 6.008, 23.576], [1.463, 8.762, 21.816], [3.182, 3.898, 17.733], [1.455, 6.034, 21.624], [6.514, 10.176, 12.53], [9.949, 1.99, 19.216], [10.253, 4.818, 19.994], [4.967, 8.764, 21.804], [4.966, 0.789, 21.619], [6.714, 0.758, 23.572], [10.485, 8.389, 15.617], [3.211, 6.009, 23.57], [10.216, 9.882, 22.113], [8.462, 2.045, 23.209], [3.178, 4.949, 19.859], [8.462, 7.294, 23.206], [1.348, 0.906, 19.438], [1.722, 2.688, 18.689], [10.168, 7.258, 19.553], [4.963, 2.047, 23.203], [4.962, 3.512, 21.814], [5.1, 0.965, 19.459], [6.621, 4.844, 19.989], [10.213, 8.447, 23.641], [8.397, 4.601, 18.146], [8.481, 0.727, 19.519], [6.711, 8.449, 23.628], [4.914, 6.272, 19.545], [4.963, 7.299, 23.198], [8.684, 1.254, 14.794], [6.711, 3.199, 23.637], [6.212, 3.004, 16.258], [1.459, 3.51, 21.813], [10.21, 6.005, 23.576], [8.469, 8.759, 21.816], [9.846, 9.851, 14.474], [10.208, 4.629, 22.106], [10.21, 3.197, 23.634], [5.032, 7.719, 17.988], [1.338, 5.071, 17.791], [8.422, 6.164, 19.482], [3.21, 4.63, 22.106], [10.237, 10.086, 19.912], [3.216, 8.448, 23.627], [3.261, 8.847, 18.143], [10.216, 0.756, 23.585], [10.356, 3.715, 18.255], [1.668, 7.6, 17.879], [3.211, 3.198, 23.633], [3.216, 9.881, 22.102], [8.469, 0.783, 21.628], [4.964, 6.034, 21.621], [6.715, 7.381, 19.921], [1.461, 2.045, 23.205], [3.218, 0.757, 23.57], [5.22, 10.312, 17.799], [9.8, 3.141, 16.453], [6.708, 10.072, 20.008], [6.5, 3.713, 18.133], [6.713, 4.63, 22.108], [8.46, 3.505, 21.813], [1.46, 7.296, 23.205], [6.986, 1.986, 19.097], [8.169, 7.459, 17.846], [8.46, 6.033, 21.624], [1.497, 6.305, 19.498], [4.604, 2.7, 18.774], [3.277, 10.426, 19.84], [1.459, 0.787, 21.624], [1.686, 10.297, 17.826], [6.72, 9.882, 22.102], [6.714, 8.698, 18.422], [5.669, 6.909, 15.144], [4.85, 0.911, 14.642], [10.155, 8.729, 17.833], [4.882, 0.973, 12.257], [2.555, 6.399, 13.56], [3.369, 4.972, 15.962], [1.256, 9.945, 13.635], [1.977, 6.796, 15.622], [2.689, 0.362, 15.508], [8.19, 10.186, 17.798], [3.248, 8.674, 16.102], [6.702, 0.735, 15.814], [10.451, 3.143, 13.944], [5.034, 5.073, 17.921], [9.912, 6.732, 11.13], [4.417, 3.274, 14.777], [3.23, 7.528, 19.782], [3.205, 2.376, 16.418]]}, "notes_on_the_results": {"known_limit": "Where our DFT code holds a lanthanide's 4f shell in the core, it uses pslibrary's PAW files with an added f projector. That projector was set by agreement with VASP, so a repeat in VASP isn't wholly independent. "}, "run_times": ["melt and quench of 2 cells with the learned potential PET-MAD, 64 runs (162 atoms): 2,104 to 6,999 s each on 4 vCPUs (AMD EPYC, Intel Xeon).", "r²SCAN relaxation in our DFT code, 127 runs (162 atoms): 196 to 1,359 s each on 16 vCPUs (AMD EPYC, Intel Xeon).", "HSE06 single point in our DFT code, 4 runs (162 atoms): 490 to 1,117 s each on 16 vCPUs (AMD EPYC, Intel Xeon)."]}